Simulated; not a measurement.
{"formula": "CoIrPt14", "space_group": "Amm2", "property": "Mössbauer parameters", "of": {"nucleus": "193Ir"}, "method": {"name": "r²SCAN", "program": "dft", "known_error": "These runs use the DFT code's usual PAW data, as the ground state did."}, "notes": ["The hyperfine field rests on the calculated magnetic order, leaves out its orbital and dipolar parts, which can be as large, and isn't given as a value. It has hardly been tested at this nucleus, and may be several times off.", "Spin–orbit coupling is left out, which can move the gradients at and beside Ir and Pt. In our tests it moved some heavy elements' by next to nothing, and Bi's in Bi₂Se₃ by over half.", "The gradients are those of the magnetic state, whose order, uneven filling of the orbitals or slight distortion can give a site a gradient or an asymmetry that the structure's symmetry forbids.", "Where the asymmetry is near 1, the signs and Vzz's axis say little.", "The remaining notes are on the crystal's structure and ground state.", "r²SCAN puts the magnetic metals Cr, Fe and Co too low in energy beside many of their compounds, so one that has been made can seem unstable, most of all where that element is among its competing phases.", "r²SCAN can give a metal moments that are too large, or that the real one lacks, and can choose the wrong order."], "values": {"sites": {"Ir": {"isomer_shift_mm_per_s": -0.47, "quadrupole_splitting_mm_per_s": 0.43, "Vzz_1e21_V_per_m2": 2.52, "asymmetry": 0.81, "Vzz_axis": "along a", "contact_hyperfine_field_T": null}}}, "structure": {"cell": {"a": 9.157, "b": 5.51, "c": 9.574}, "sites": [["Co", "2a", 0, 0, 0], ["Ir", "2a", 0, 0, 0.4952], ["Pt", "2b", 0.5, 0, 0.1622], ["Pt", "2b", 0.5, 0, 0.6636], ["Pt", "4c", 0.2468, 0, 0.8299], ["Pt", "4c", 0.2475, 0, 0.3299], ["Pt", "4d", 0, 0.2507, 0.2489], ["Pt", "4e", 0.5, 0.2502, 0.9134], ["Pt", "8f", 0.2415, 0.2486, 0.0776]], "relaxed_in": "r²SCAN", "starting_structure": "a calculated one from the Alexandria database"}, "ground_state": {"method": "r²SCAN", "program": "dft", "energy_above_hull_meV_per_atom": 63, "magnetic_order": "ferromagnetic"}, "notes_on_the_results": {"notes": ["The parameters are for atoms at rest. Velocities are for the γ ray of 73 keV. The splitting has the sign of eQVzz, for the ground level's tabulated quadrupole moment Q of +751 mb (Stone, IAEA, INDC(NDS)-0833, 2021).", "At Ir, a coarser mesh of k-points changes the quadrupole splitting by 0.02 mm/s.", "At Ir the calculation gives a contact hyperfine field of −35.2 T, counted as positive along the crystal's net spin moment.", "The isomer shift is against Ir metal, from the density at the nucleus by a straight line that is fitted to the measured shifts of 7 sites. So few sites make the known error itself unsure, and five of them are complex ions, which we calculated in salts of our own choice."]}, "run_times": {"this_property": ["r²SCAN single point with electric field gradients (16 atoms, 768 k-points, spin-polarised): 2.9 min on 16 vCPUs (Intel Xeon).", "r²SCAN single point with electric field gradients on a coarser k-mesh as a check (16 atoms, 384 k-points, spin-polarised): 2.5 min on 16 vCPUs (Intel Xeon).", "Together these used 86 vCPU-minutes."]}}